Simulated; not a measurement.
{"formula": "La15In4Ga", "space_group": "P4/mmm", "property": "magnetic moments under pressure", "method": {"name": "r²SCAN, from cells of slightly less and more volume with the shape and atoms relaxed, at 0 K", "program": "dft", "known_error": "In our tests of r²SCAN on three strongly magnetic metals, the net moment's fall with pressure was within 12% of the measured one in two of them, but three times too small in YFe₂, and in 29 crystals whose d ln m/d ln V was 1 or more, another meta-GGA found no magnetic order in half, and typically differed by a factor of two in the rest."}, "caution": "Some of these results are doubtful; see the notes after them.", "values": {"log_moment_slope_with_log_volume": 13.3, "hydrostatic_bulk_modulus_GPa": 36.0}, "structure": {"cell": {"a": 5.05, "c": 25.232}, "sites": [["La", "1a", 0, 0, 0], ["La", "2e", 0, 0.5, 0.5], ["La", "2g", 0, 0, 0.1959], ["La", "2g", 0, 0, 0.3989], ["La", "4i", 0, 0.5, 0.0953], ["La", "4i", 0, 0.5, 0.2978], ["In", "2h", 0.5, 0.5, 0.197], ["In", "2h", 0.5, 0.5, 0.3988], ["Ga", "1c", 0.5, 0.5, 0]], "relaxed_in": "r²SCAN", "starting_structure": "a calculated one from the Alexandria database"}, "ground_state": {"method": "r²SCAN", "program": "dft", "energy_above_hull_meV_per_atom": 21, "magnetic_order": "ferromagnetic", "kind_of_order_is_decided_in_this_method": false}, "notes_on_the_results": {"notes": ["With 2% less and more volume (steps of 0.02 in ln V), and the shape and atoms relaxed, in the same magnetic order, the pressure changes by +0.75 and −0.69 GPa, which is a bulk modulus of 36.0 GPa. Each 1% of volume changes a by 0.33% and c by 0.35%.", "The integral of the spin density's size, which is 0.21 μB per atom, changes by −27.81% when squeezed and by +25.35% when stretched, so d ln m/d ln V is 13.29. The net moment changes by −1.062 and +0.942 μB per formula unit.", "Its elastic constants didn't settle whether the structure is mechanically stable, and these results are for it with its symmetry kept.", "The remaining notes are on the crystal's structure and ground state.", "The magnetic order is undecided, since the lowest states are too close to rank with confidence. DFT often gives a metal weak moments that the real one lacks, so this one's may not be real."]}, "run_times": {"this_property": ["r²SCAN relaxation in a fixed cell, 5 runs (20 atoms, 144 k-points, spin-polarised): from 2.1 min to 10 min (both of those: 3 steps) on 16 vCPUs, summing to 24 min."]}}